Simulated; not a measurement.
{"formula": "Na5CuO2S", "space_group": "P4/mmm", "property": "electronic permittivity and Born charges", "method": {"name": "HSE06 perturbation theory, with the ions held, on the structure from r²SCAN", "program": "dft", "known_error": "In our tests of HSE06 on 19 crystals without moments, the electronic permittivity was typically 2% from the measured one, and at worst 35% too low."}, "notes": ["The indices and the reflectance, at normal incidence, hold well below the gap and above the vibrations, and the polarisability is by Clausius and Mossotti's relation. A single permittivity is a mean over directions, and the single index and the reflectance follow from the mean electronic permittivity. The principal indices are listed lowest first, and the birefringence is their spread.", "Tensors have x along a and y in the plane of a and b, and a Born tensor is that of the atom at its site's listed position, with a row for each direction of the field. An element's sites are numbered in the structure's order.", "The structure's stability wasn't tested in HSE06.", "The remaining notes are on the crystal's structure and ground state.", "r²SCAN puts Cu's and Ag's filled d levels too high, so such a compound's gap is typically 0.6 to 1.1 eV too narrow, and can close."], "values": {"electronic_permittivity": 3.02, "refractive_index": 1.74, "principal_refractive_indices": [1.73, 1.739, 1.739], "birefringence": 0.009, "reflectance_below_the_gap": 0.072, "electronic_polarisability_Å3_per_formula_unit": 15.9, "electronic_permittivity_tensor": [[3.03, 0, 0], [0, 3.03, 0], [0, 0, 2.99]], "born_charges_e": [{"site": "Na1", "mean": 1.12, "tensor": [[1.18, 0, 0], [0, 1.18, 0], [0, 0, 1.01]]}, {"site": "Na2", "mean": 0.99, "tensor": [[0.96, 0, 0], [0, 1.02, 0], [0, 0, 0.98]]}, {"site": "Cu", "mean": 0.02, "tensor": [[-0.81, 0, 0], [0, -0.81, 0], [0, 0, 1.69]]}, {"site": "O", "mean": -1.58, "tensor": [[-1.15, 0, 0], [0, -1.15, 0], [0, 0, -2.46]]}, {"site": "S", "mean": -1.92, "tensor": [[-2.03, 0, 0], [0, -2.03, 0], [0, 0, -1.72]]}]}, "structure": {"cell": {"a": 4.519, "c": 8.097}, "sites": [["Na", "1a", 0, 0, 0], ["Na", "4i", 0, 0.5, 0.2397], ["Cu", "1b", 0, 0, 0.5], ["O", "2g", 0, 0, 0.2797], ["S", "1c", 0.5, 0.5, 0]], "relaxed_in": "r²SCAN", "starting_structure": "a measured one from the Crystallography Open Database"}, "ground_state": {"method": "r²SCAN", "program": "dft", "energy_above_hull_meV_per_atom": 0, "magnetic_order": "none"}, "run_times": {"this_property": ["HSE06 single point (9 atoms, 36 k-points): 9 s on 16 vCPUs (AMD EPYC).", "HSE06 DFPT permittivity and Born charges with their ground state (9 atoms, 36 k-points, further k-points of its own for the field's response): 35 s on 16 vCPUs (AMD EPYC).", "Together these used 12 vCPU-minutes."]}}